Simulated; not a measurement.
{"formula": "Co2Ni5Pt2", "space_group": "C2/m", "property": "magnetic ground state among collinear orders", "method": {"name": "r²SCAN", "program": "dft", "known_error": "On metals of V to Ni other than oxides and halides in our tests, it told rightly whether a magnet has a net moment or is an antiferromagnet in 82 of 96, made strong magnets' net moments 14% too large on average, and gave moments to 13 of 22 that have no magnetic order. Its competing phases and elements may have used any of our builds. Put on one zero, their energies agreed within 0.13 meV per atom in nine of ten, but about one magnetic run in fifty ended in another state."}, "notes": ["The moments are spins alone, and a site's is that within a sphere whose radius is about 0.4 of its atom's shortest bond.", "A label such as Ni1 counts that element's sites, in the structure's order.", "The values with spin–orbit coupling rest on a further run, with no atom moved and the spins started along c. All the others leave it out.", "Moments that are too large can reverse the polarisation's sign, as they do in iron.", "r²SCAN puts the magnetic metals Cr, Fe and Co too low in energy beside many of their compounds, so one that has been made can seem unstable, most of all where that element is among its competing phases.", "In our tests r²SCAN made most magnetic metals' net moments too large, a few by over half. A weak moment can be several times too large, and even a large one may not be real."], "caution": "Some of these results are doubtful; see the notes after them.", "structure": {"cell": {"a": 10.781, "b": 3.634, "c": 5.721, "beta": 108.23}, "sites": [["Co", "4i", 0.4412, 0, 0.6697], ["Ni", "2a", 0, 0, 0], ["Ni", "4i", 0.2172, 0, 0.3287], ["Ni", "4i", 0.3376, 0, 0.9912], ["Pt", "4i", 0.1146, 0, 0.6749]], "relaxed_in": "r²SCAN", "starting_structure": "a calculated one from the Alexandria database"}, "values": {"magnetic_order": "ferromagnetic", "kind_of_order_is_decided_in_this_method": true, "net_moment_μB_per_formula_unit": 8.58, "magnetisation_T": 0.94, "site_moments_μB": {"Co": 2.12, "Ni1": 0.85, "Ni2": 0.85, "Ni3": 0.88, "Pt": 0.34}, "spin_polarisation_at_fermi_level_percent": -71, "with_spin_orbit": {"sizes_of_spin_moments_μB": {"Co": 2.11, "Ni": 0.85, "Pt": 0.34}, "net_spin_moment_μB_per_formula_unit": 8.51}, "without_it_on_the_same_k_points": {"sizes_of_spin_moments_μB": {"Co": 2.11, "Ni": 0.86, "Pt": 0.34}, "net_spin_moment_μB_per_formula_unit": 8.57}, "list_of_orders": [{"order": "parallel spins", "energy_meV_per_magnetic_atom": 0}, {"order": "spins opposed in none of the Co–Ni3 pairs at 2.43 Å, none of the Co–Ni2 pairs at 2.49 Å, none at 2.59 Å and all of the Co–Co pairs at 2.63 Å", "energy_meV_per_magnetic_atom": 63}, {"order": "spins opposed in none of the Co–Ni3 pairs at 2.43 Å, none of the Co–Ni2 pairs at 2.49 Å, all at 2.59 Å and all of the Co–Co pairs at 2.63 Å", "energy_meV_per_magnetic_atom": 70}]}, "ground_state": {"method": "r²SCAN", "program": "dft", "energy_above_hull_meV_per_atom": 33}, "notes_on_the_results": {"notes": ["By their coarse meshes of k-points, the list's energies can be several meV off.", "The polarisation is averaged over about 0.1 eV, and is negative since it favours the minority spin.", "This is the lowest state found from 38 collinear starts. The list's distances and energies, per Co or Ni atom, are from rougher runs with fewer k-points, on the structure relaxed from parallel spins. With the two compared states relaxed and with the full k-points, the best other state lies 58 meV per Co or Ni atom higher. The list leaves out further states, from +74 up."]}}